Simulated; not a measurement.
{"formula": "Sr8In2Si", "space_group": "Immm", "property": "magnetic ground state among collinear orders", "method": {"name": "r²SCAN", "program": "dft", "known_error": "On metals with no moment on V to Ni or in an f shell in our tests, it told rightly whether a magnet has a net moment or is an antiferromagnet in 4 of 7, gave moments to 7 of 18 that have no magnetic order, and made weak magnets' moments several times too large. Its competing phases and elements may have used any of our builds. Put on one zero, their energies agreed within 0.13 meV per atom in nine of ten, but about one magnetic run in fifty ended in another state."}, "notes": ["The moments are spins alone, and a site's is that within a sphere whose radius is about 0.4 of its atom's shortest bond.", "A label such as Sr1 counts that element's sites, in the structure's order.", "The polarisation is averaged over about 0.1 eV."], "caution": "Some of these results are doubtful; see the notes after them.", "values": {"magnetic_order": "ferromagnetic", "kind_of_order_is_decided_in_this_method": false, "net_moment_μB_per_formula_unit": 1.83, "magnetisation_T": 0.05, "site_moments_μB": {"Sr1": 0.09, "Sr2": 0.09, "Sr3": 0.05, "Si": -0.06}, "spin_polarisation_at_fermi_level_percent": 43, "list_of_orders": [{"order": "parallel spins", "energy_meV_per_magnetic_atom": 0}, {"order": "no moments", "energy_meV_per_magnetic_atom": 12.7}]}, "structure": {"cell": {"a": 5.817, "b": 7.836, "c": 18.714}, "sites": [["Sr", "4g", 0, 0.2451, 0], ["Sr", "4i", 0, 0, 0.2051], ["Sr", "8l", 0, 0.2389, 0.371], ["In", "4j", 0.5, 0, 0.321], ["Si", "2b", 0, 0.5, 0.5]], "relaxed_in": "r²SCAN", "starting_structure": "a calculated one from the Alexandria database"}, "ground_state": {"method": "r²SCAN", "program": "dft", "energy_above_hull_meV_per_atom": 94}, "notes_on_the_results": {"notes": ["By their coarse meshes of k-points, the list's energies can be several meV off.", "The magnetic order is undecided, since a rougher run with opposed spins, which are slight within the atomic spheres, ended near or below parallel spins and wasn't followed up. The values are for the lowest of the other states. DFT often gives a metal weak moments that the real one lacks, so this one's may not be real.", "No state is clearly lower than this one, of those found from seven collinear starts. The list's distances and energies, per Sr or Si atom, are from rougher runs with fewer k-points, on the structure relaxed from parallel spins. With the two compared states relaxed and with the full k-points, the best other state lies 12.9 meV per Sr or Si atom higher. One rougher run, whose opposed spins are slight within the atomic spheres, ended 0.7 meV per Sr or Si atom below parallel spins, and isn't counted among the other states. So parallel spins may lead by less or not at all."]}}